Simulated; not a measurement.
{"formula": "Tb5C2Br9", "space_group": "P2_1/c", "property": "electric field gradients and quadrupole couplings", "method": {"name": "r²SCAN+rVV10", "program": "our DFT code", "known_error": "In our tests on 74 crystals, 83 quadrupole couplings of various elements lay typically 10% from the measured ones, and within 25% four times in five, though small ones can be far off."}, "notes": ["The gradients are for atoms at rest. Vzz is the tensor's principal value of largest size. A coupling is the size of eQVzz/h, for the isotope's tabulated quadrupole moment Q (Stone, IAEA, INDC(NDS)-0833, 2021). A site's number counts its element's sites in the structure's order.", "Any hyperfine field from the 4f moments of Tb is left out.", "The remaining notes are on the crystal's structure and ground state.", "Tb is calculated as trivalent, with its 4f electrons held in the core, so their moment and levels are left out. Its PAW file is pslibrary's, regenerated with an added f projector that was set by agreement with VASP."], "caution": "Some of these results are doubtful; see the notes after them.", "structure": {"cell": {"a": 9.726, "b": 16.346, "c": 13.259, "beta": 120.89}, "sites": [["Tb", "4e", 0.0018, 0.0552, 0.237], ["Tb", "4e", 0.0105, 0.1642, 0.7235], ["Tb", "4e", 0.1653, 0.5443, 0.0372], ["Tb", "4e", 0.2246, 0.1855, 0.5554], ["Tb", "4e", 0.367, 0.0569, 0.8145], ["C", "4e", 0.072, 0.031, 0.6703], ["C", "4e", 0.1314, 0.0882, 0.6205], ["Br", "4e", 0.0849, 0.6965, 0.1682], ["Br", "4e", 0.0951, 0.5704, 0.6476], ["Br", "4e", 0.1054, 0.1915, 0.1419], ["Br", "4e", 0.2905, 0.6782, 0.9678], ["Br", "4e", 0.311, 0.1829, 0.9405], ["Br", "4e", 0.3142, 0.065, 0.4435], ["Br", "4e", 0.3148, 0.5594, 0.4601], ["Br", "4e", 0.479, 0.5679, 0.2398], ["Br", "4e", 0.4792, 0.6811, 0.7439]], "relaxed_in": "r²SCAN+rVV10", "starting_structure": "a measured one from the Crystallography Open Database"}, "values": {"sites": {"Tb1": {"Vzz_1e21_V_per_m2": null}, "Tb2": {"Vzz_1e21_V_per_m2": null}, "Tb3": {"Vzz_1e21_V_per_m2": null}, "Tb4": {"Vzz_1e21_V_per_m2": null}, "Tb5": {"Vzz_1e21_V_per_m2": null}, "C1": {"Vzz_1e21_V_per_m2": -1.79, "asymmetry": 0.06}, "C2": {"Vzz_1e21_V_per_m2": -1.79, "asymmetry": 0.07}, "Br1": {"Vzz_1e21_V_per_m2": 5.17, "asymmetry": 0.33, "Vzz_axis": "towards a neighbouring Tb", "isotope": "79Br", "quadrupole_coupling_size_MHz": 38.6, "highest_NQR_line_MHz": 19.6}, "Br2": {"Vzz_1e21_V_per_m2": -8.2, "asymmetry": 0.55, "Vzz_axis": "at 87° to its shortest bond (to Tb)", "isotope": "79Br", "quadrupole_coupling_size_MHz": 61.2, "highest_NQR_line_MHz": 32.1}, "Br3": {"Vzz_1e21_V_per_m2": -11.9, "asymmetry": 0.62, "Vzz_axis": "at 88° to its shortest bond (to Tb)", "isotope": "79Br", "quadrupole_coupling_size_MHz": 89.2, "highest_NQR_line_MHz": 47.4}, "Br4": {"Vzz_1e21_V_per_m2": -9.48, "asymmetry": 0.8, "Vzz_axis": "at 86° to its shortest bond (to Tb)", "isotope": "79Br", "quadrupole_coupling_size_MHz": 70.7, "highest_NQR_line_MHz": 38.9}, "Br5": {"Vzz_1e21_V_per_m2": -13.4, "asymmetry": 0.89, "Vzz_axis": "at 88° to its shortest bond (to Tb)", "isotope": "79Br", "quadrupole_coupling_size_MHz": 100.0, "highest_NQR_line_MHz": 56.2}, "Br6": {"Vzz_1e21_V_per_m2": 0.79, "asymmetry": 0.36, "Vzz_axis": "at 67° to its shortest bond (to Tb)", "isotope": "79Br", "quadrupole_coupling_size_MHz": 5.89, "highest_NQR_line_MHz": 3.01}, "Br7": {"Vzz_1e21_V_per_m2": -12.1, "asymmetry": 0.79, "Vzz_axis": "at 85° to its shortest bond (to Tb)", "isotope": "79Br", "quadrupole_coupling_size_MHz": 90.3, "highest_NQR_line_MHz": 49.6}, "Br8": {"Vzz_1e21_V_per_m2": -9.26, "asymmetry": 0.81, "Vzz_axis": "at 88° to its shortest bond (to Tb)", "isotope": "79Br", "quadrupole_coupling_size_MHz": 69.1, "highest_NQR_line_MHz": 38.2}, "Br9": {"Vzz_1e21_V_per_m2": -8.07, "asymmetry": 0.58, "Vzz_axis": "at 90° to its shortest bond (to Tb)", "isotope": "79Br", "quadrupole_coupling_size_MHz": 60.2, "highest_NQR_line_MHz": 31.8}}}, "ground_state": {"method": "r²SCAN+rVV10", "program": "our DFT code", "energy_above_hull_meV_per_atom": 0, "magnetic_order_without_4f_moments": "none"}, "notes_on_the_results": {"notes": ["In 10²¹ V/m², Vzz comes out as −16.1 (asymmetry 0.32) at Tb1, −2.88 (asymmetry 0.81) at Tb2, +14.8 (asymmetry 0.69) at Tb3, −14.8 (asymmetry 0.37) at Tb4 and −5.37 (asymmetry 1.00) at Tb5. That isn't given as a value, since the 4f electrons are frozen as a round shell, which leaves out their own gradient.", "By Löwdin's projections, Br3's p orbital along the axis of Vzz holds 1.88 electrons, and the two across it 1.76 each on average; Br5's p orbital along the axis of Vzz holds 1.88 electrons, and the two across it 1.76 each on average; Br7's p orbital along the axis of Vzz holds 1.87 electrons, and the two across it 1.76 each on average. These counts move charge from anions to cations, so they compare only between sites with like neighbours, and to about 0.03 electron. In our tests an imbalance of under 0.2 electron followed the gradient poorly.", "Where the asymmetry is near 1, Vzz's sign and axis say little.", "The remaining notes are on the crystal's structure and ground state.", "At its size, the gap in r²SCAN+rVV10 is typically 20 to 40% too narrow, by our tests, and can be under half the real one."]}, "run_times": {"this_property": ["Our DFT code, r²SCAN+rVV10 single point with electric field gradients (64 atoms, 24 k-points): 2.3 min on 16 vCPUs (Intel Xeon).", "Our DFT code, r²SCAN+rVV10 single point (64 atoms, 24 k-points): 3.5 min on 16 vCPUs (Intel Xeon).", "Together these used 93 vCPU-minutes."]}}